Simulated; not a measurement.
{"material": "amorphous Hf₈₄Al₁₆ oxynitride with 42% N", "family": "amorphous high-κ oxides", "design": {"base": "Hf", "second": "Al", "second_percent": 16, "third": null, "third_percent": 0, "fourth": null, "fourth_percent": 0, "nitrogen": 42}, "nominal_atomic_percent": {"Al": 6.19, "Hf": 32.47, "N": 25.76, "O": 35.58}, "method": "One cell of this glass, which learned potentials quenched from the melt and DFT then relaxed. One cell's values scatter about the glass's. Springs kept the hot anions from pairing. So fast a quench leaves more disorder than a real glass has, and the composition may really crystallise or unmix. VASP then calculated the cells in r²SCAN+rVV10 at one k-point, without spin. A cell counts as relaxed if no force is over 0.15 eV/Å. A learned potential proposes how the ions follow a strain or a field, and directions in which it slides are pinned. That can leave one cell's modulus a fifth too high. The moduli are Voigt's averages, an upper bound. Neighbours are counted within 1.32 times the cation's usual distance to its three nearest anions, and their means are over the cations. The mean bond length averages each kind of bond's median. The formation energy is from the elements' crystals and molecules, whose runs had their own cutoff and k-meshes, with no correction. The electrons' responses are plain r²SCAN's. The spectrum is of independent electrons on a finer mesh, with the empty bands raised by HSE06's shift. Tauc's line is fitted where α is 30,000 to 200,000 per cm, and no gap is given where it ends well below the cells' lowest transitions. The index is at 633 nm, from ε∞ in a finite field, with that spectrum's dispersion.", "check_against_measurements": {"summary": "Against measurements on dense films and bulk glasses of oxides and oxynitrides, this method's mean error, and its root-mean-square error in a change, were: density 1% low and 5% (45 cases); Young's modulus 18% low and 21% (29 cases); index 1% high and 3% (34 cases); dielectric constant κ 3% low and 37% (76 cases); Tauc gap 13% low and 23% (31 cases, and 1 with no value). Over amorphous materials of all sorts, they were 1% high and 2% for 50 bond lengths, and 1% high and 13% for 53 coordination numbers. No formation energy or thermal conductivity was compared.", "properties": {"density": {"bar": "met", "least_change_taken_as_resolved": "12%"}, "Young's modulus": {"bar": "missed, with an error in a change of 21% (23% among films), against a bar of 11% and 64% for predicting no change", "least_change_taken_as_resolved": "26%"}, "refractive index": {"bar": "missed, with an error in a change of 4.1% among films, against a bar of 3.5% and 19% for predicting no change", "least_change_taken_as_resolved": "7%"}, "dielectric constant κ": {"bar": "missed, with an error in a change of 37% (45% among films), against a bar of 15% and 90% for predicting no change", "least_change_taken_as_resolved": "57%"}, "Tauc gap": {"bar": "missed, with an error in a change of 23%, against a bar of 9% and 39% for predicting no change", "least_change_taken_as_resolved": "26%"}, "mean bond length": {"bar": "missed, with an error in a change of 2.7% among films, against a bar of 2% and 22% for predicting no change", "least_change_taken_as_resolved": "4%"}, "mean coordination number": {"bar": "missed, with an error in a change of 13% (15% among films), against a bar of 10% and 69% for predicting no change", "least_change_taken_as_resolved": "17%"}}}, "atoms_in_the_cell": {"Al": 6, "Hf": 33, "N": 26, "O": 36}, "density_g_per_cm3": 9.125, "youngs_modulus_gpa": 156.062, "mean_coordination": 5.641, "mean_bond_length_angstrom": 2.104, "formation_energy_ev_per_atom": -2.756, "static_dielectric_constant": 22.082, "refractive_index": 2.347, "tauc_gap_ev": 3.482, "bulk_modulus_gpa": 130.026, "shear_modulus_gpa": 60.026, "electronic_dielectric_constant": 5.212, "hse06_gap_between_levels_at_gamma_ev": 3.477, "failures": [], "structure_from_the_learned_potential": {"cubic_cell_side_angstrom": 10.843, "positions_angstrom": {"Al": [[8.883, 1.79, 4.958], [4.452, 0.432, 0.041], [1.756, 8.214, 4.205], [1.261, 7.141, 10.371], [3.624, 9.485, 2.696], [0.709, 0.36, 5.018]], "Hf": [[6.944, 4.219, 3.462], [10.627, 1.719, 10.529], [5.801, 3.418, 0.569], [1.645, 10.051, 0.816], [6.594, 6.379, 5.736], [1.876, 5.178, 3.301], [9.93, 5.764, 4.489], [1.391, 3.061, 5.855], [5.855, 0.768, 8.554], [9.732, 7.815, 2.128], [6.771, 8.763, 8.433], [3.325, 5.675, 5.994], [9.058, 9.027, 5.626], [0.485, 4.961, 8.746], [6.829, 8.459, 2.886], [9.3, 4.776, 0.718], [9.744, 9.145, 9.636], [4.601, 6.157, 2.414], [4.98, 2.868, 6.127], [9.176, 0.693, 7.528], [2.089, 0.443, 8.079], [3.58, 2.476, 3.357], [4.569, 8.103, 10.802], [0.821, 8.313, 7.145], [2.288, 4.429, 0.339], [5.418, 5.401, 9.146], [4.272, 8.948, 6.065], [7.403, 10.427, 0.463], [3.108, 3.229, 8.642], [6.535, 0.385, 4.369], [8.2, 3.673, 8.041], [8.993, 6.67, 7.88], [0.354, 2.408, 2.704]], "N": [[1.788, 4.511, 7.195], [0.243, 4.06, 4.3], [4.828, 8.243, 2.047], [3.459, 0.043, 1.491], [4.826, 7.068, 6.374], [6.449, 2.343, 7.465], [10.137, 9.658, 7.611], [8.712, 8.211, 3.845], [7.666, 7.937, 6.687], [1.274, 3.124, 9.701], [2.077, 3.394, 2.119], [5.58, 9.825, 10.313], [0.626, 1.162, 6.703], [8.256, 0.144, 5.645], [3.065, 3.814, 4.814], [9.368, 5.886, 2.425], [8.287, 7.834, 9.397], [7.721, 10.621, 8.842], [5.044, 3.869, 2.494], [10.014, 2.981, 1.144], [3.786, 1.111, 9.262], [8.034, 8.612, 1.221], [3.367, 6.325, 4.002], [4.131, 3.923, 10.296], [0.196, 7.24, 8.763], [4.907, 1.486, 4.62]], "O": [[0.407, 5.576, 0.185], [2.703, 6.008, 1.521], [2.331, 5.849, 9.562], [10.192, 7.206, 6.119], [2.124, 7.401, 5.896], [9.83, 4.858, 7.23], [1.838, 8.958, 2.495], [0.124, 8.419, 0.413], [7.123, 5.491, 7.62], [6.813, 10.632, 2.47], [5.725, 4.5, 5.232], [6.802, 4.072, 9.728], [4.415, 4.5, 7.565], [0.633, 6.921, 3.59], [10.224, 1.16, 4.048], [5.279, 6.145, 0.325], [8.134, 5.102, 4.952], [5.299, 7.435, 8.991], [7.466, 4.157, 1.485], [9.295, 2.184, 9.028], [6.379, 6.431, 3.515], [0.987, 0.009, 9.738], [2.577, 9.526, 7.341], [9.355, 0.001, 0.014], [0.664, 0.826, 1.423], [5.391, 10.101, 7.3], [7.577, 2.337, 3.937], [6.012, 1.444, 0.171], [9.021, 2.561, 6.491], [1.86, 1.427, 4.135], [9.219, 5.0, 9.498], [3.21, 9.378, 4.425], [3.155, 2.043, 6.93], [2.594, 8.427, 10.536], [0.509, 9.428, 5.036], [5.863, 9.324, 4.633]]}}, "structure_relaxed_by_dft": {"cubic_cell_side_angstrom": 10.836, "positions_angstrom": {"Al": [[8.864, 1.766, 4.966], [4.455, 0.432, 0.049], [1.775, 8.217, 4.211], [1.275, 7.141, 10.358], [3.609, 9.482, 2.678], [0.707, 0.358, 5.013]], "Hf": [[6.898, 4.189, 3.484], [10.619, 1.726, 10.512], [5.814, 3.421, 0.577], [1.623, 10.064, 0.811], [6.603, 6.424, 5.684], [1.878, 5.181, 3.306], [9.93, 5.749, 4.529], [1.38, 3.066, 5.849], [5.842, 0.742, 8.535], [9.777, 7.813, 2.156], [6.748, 8.726, 8.393], [3.36, 5.68, 6.001], [9.07, 9.003, 5.6], [0.515, 4.977, 8.709], [6.823, 8.466, 2.849], [9.265, 4.796, 0.697], [9.69, 9.111, 9.661], [4.596, 6.162, 2.4], [4.953, 2.875, 6.117], [9.156, 0.677, 7.532], [2.084, 0.475, 8.075], [3.55, 2.44, 3.332], [4.56, 8.098, 10.772], [0.829, 8.315, 7.157], [2.255, 4.407, 0.344], [5.441, 5.397, 9.13], [4.214, 8.917, 6.07], [7.404, 10.46, 0.459], [3.154, 3.211, 8.662], [6.512, 0.354, 4.383], [8.202, 3.665, 8.022], [8.986, 6.641, 7.872], [0.31, 2.415, 2.708]], "N": [[1.811, 4.559, 7.154], [0.237, 4.049, 4.29], [4.82, 8.237, 2.027], [3.437, 0.058, 1.492], [4.856, 7.073, 6.412], [6.427, 2.326, 7.448], [10.121, 9.644, 7.635], [8.679, 8.153, 3.851], [7.697, 7.911, 6.686], [1.289, 3.127, 9.649], [2.05, 3.39, 2.129], [5.574, 9.823, 10.29], [0.616, 1.149, 6.7], [8.247, 0.121, 5.663], [3.059, 3.809, 4.8], [9.433, 5.882, 2.408], [8.241, 7.78, 9.395], [7.71, 10.586, 8.874], [5.02, 3.872, 2.489], [10.008, 3.01, 1.12], [3.803, 1.13, 9.256], [8.08, 8.646, 1.214], [3.356, 6.355, 4.003], [4.138, 3.919, 10.306], [0.185, 7.248, 8.771], [4.896, 1.488, 4.613]], "O": [[0.415, 5.563, 0.149], [2.692, 5.984, 1.531], [2.361, 5.863, 9.556], [10.214, 7.213, 6.125], [2.216, 7.472, 5.918], [9.848, 4.853, 7.175], [1.814, 8.945, 2.491], [0.126, 8.411, 0.42], [7.128, 5.472, 7.595], [6.788, 10.613, 2.478], [5.68, 4.533, 5.242], [6.83, 4.068, 9.735], [4.424, 4.49, 7.577], [0.636, 6.917, 3.661], [10.205, 1.143, 4.055], [5.289, 6.129, 0.328], [8.114, 5.1, 4.919], [5.289, 7.416, 8.991], [7.469, 4.166, 1.528], [9.28, 2.173, 9.022], [6.371, 6.424, 3.482], [1.008, 0.038, 9.75], [2.572, 9.547, 7.375], [9.355, 0.032, 0.004], [0.644, 0.845, 1.43], [5.389, 10.079, 7.264], [7.567, 2.317, 3.942], [6.011, 1.442, 0.218], [9.01, 2.555, 6.484], [1.845, 1.427, 4.132], [9.239, 4.991, 9.448], [3.215, 9.395, 4.401], [3.128, 2.045, 6.932], [2.589, 8.438, 10.53], [0.504, 9.414, 5.037], [5.874, 9.274, 4.636]]}}, "run_times": ["melt and quench on the learned potential PET-MAD-S 1.6 (with VASP's single points, to correct its pressure), 6 runs (98 to 101 atoms): 7,174 to 9,548 s each on 4 vCPUs (AMD EPYC).", "r²SCAN+rVV10 relaxation in VASP, 6 runs (98 to 101 atoms): 460 to 732 s each on 16 vCPUs (AMD EPYC, Intel Xeon).", "r²SCAN response to a field in VASP, 4 runs (98 to 101 atoms): 688 to 2,565 s each on 16 vCPUs (AMD EPYC, Intel Xeon).", "r²SCAN+rVV10 force constants in VASP, 4 runs (98 to 101 atoms): 487 to 987 s each on 16 vCPUs (AMD EPYC, Intel Xeon).", "r²SCAN+rVV10 elastic constants in VASP, 6 runs (98 to 101 atoms): 671 to 1,650 s each on 16 vCPUs (AMD EPYC, Intel Xeon).", "HSE06 levels in VASP, 4 runs (98 to 101 atoms): 124 to 354 s each on 16 vCPUs (AMD EPYC, Intel Xeon).", "r²SCAN optical spectrum in VASP, 4 runs (98 to 101 atoms): 292 to 603 s each on 16 vCPUs (AMD EPYC, Intel Xeon)."]}